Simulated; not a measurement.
{"material": "ZrTe₃ on Si(110)", "family": "metallic compounds on silicon and germanium", "design": {"semiconductor": "Si", "face": "(110)", "contact": "ZrTe3"}, "name": "ZrTe₃ on Si(110)", "semiconductor": "Si", "semiconductor_face": "(110)", "contact": "ZrTe3", "contact_structure": "relaxed from COD 1559502", "contact_space_group": "P2_1/m", "spin": "none, so any magnetic order is left out", "terminating_element": null, "segregated_element": null, "method": "Periodic cells of alternating semiconductor and contact, each with two interfaces and its own orientation of the contact, which takes the strain. The learned potential PET-MAD chose each cell's endings and arrangement. Our DFT code then relaxed all but the semiconductor's middle in r²SCAN (PAW, 480 eV). A barrier joins r²SCAN's Fermi level to the bulk's HSE06 band edges through the electrostatic potential in that middle, with spin–orbit coupling in the valence edge. It and the interface energy are means of the cell's two interfaces. The interface energy is against the bulk semiconductor and the strained contact, whose strain energy is the learned potential's, at the chemical potentials given, which are in the middle of any range that is left free, and against the pure element for any added atoms. That with no reservoir has each cell at the potentials that favour it least, of those that the two crystals allow. A relaxation has settled once its forces are under 0.12 eV/Å and the next step promises under 0.03 eV, or once they are under 0.35 eV/Å and two steps have gained under 0.03 eV.", "check_against_measurements": {"summary": "This method failed its comparison with measurements on such contacts. Against published barriers of 12 compound contacts on Si and Ge, half of them sputtered nitrides and most with one reading, it was 0.30 eV off (root mean square). The difference between two contacts was 0.36 eV off, which is worse than the 0.26 eV of predicting none, and had the right sign in only 7 of 18 pairs that differ by 0.2 eV or more. Three of the nitrides, including the worst miss, had an amorphous layer at the interface, which the calculation lacks, but it fails without them too. SiGe and interface energies are unchecked. So these values are this method's, and aren't known to be a real contact's.", "properties": {}}, "notes": ["with one cell, the barrier is that of the arrangement found, and another search could give a different one", "every interface is clean and at 0 K; the search lets the outer 3 to 4 Å of each crystal mix, which for a reactive metal can take up most or all of the contact, as that may be only 11 Å thick", "the search is short and can miss the lowest arrangement, and the barriers have no image lowering or band bending", "the k-mesh is shifted to leave out the zone's centre, so states at a band's very edge aren't sampled; a negative barrier means that the Fermi level lies in the band, and its size is rough", "VASP supplied the band edges' small steps from the k-mesh to the true extrema, and the spin–orbit shift"], "electron_barrier_eV": 0.32, "hole_barrier_eV": 0.79, "hse06_band_gap_eV": 1.12, "interface_energy_J_per_m2": 0.56, "interface_energy_with_no_reservoir_J_per_m2": 0.77, "values_are": "means over the cells", "cells_without_a_result": 0, "barrier_standard_error_eV": 0.14, "barrier_standard_error_is": "from the 0.14 eV by which such a contact's cells usually scatter", "chemical_potentials_against_the_elements_eV": {"Si": 0.0, "Zr": -1.65, "Te": -0.55}, "cells": [{"contact_face": "(100)", "contact_strains_percent": [3.9, -3.8], "area_angstrom2": 83.7, "formula": "Si104Te32Zr12", "electron_barrier_eV": 0.32, "hole_barrier_eV": 0.79, "interface_energy_J_per_m2": 0.56, "k_mesh": [4, 4, 1], "largest_force_eV_per_angstrom": 0.075, "relaxation_settled": true, "thickest_mixed_layer_angstrom": 0.0, "contact_atoms": 44, "contact_atoms_over_3.6_angstrom_from_the_semiconductors": 28, "structure_from_the_learned_potential": {"lattice_angstrom": [[7.693, 0.0, 0.0], [0.0, 10.879, 0.0], [-3.882, -2.916, 40.432]], "species": ["Te", "Te", "Zr", "Zr", "Te", "Te", "Te", "Te", "Zr", "Zr", "Te", "Te", "Si", "Si", "Si", "Si", "Si", "Si", "Si", "Si", "Si", "Si", "Si", "Si", "Si", "Si", "Si", "Si", "Si", "Si", "Si", "Si", "Si", "Si", "Si", "Si", "Si", "Si", "Si", "Si", "Si", "Si", "Si", "Si", "Si", "Si", "Si", "Si", "Si", "Si", "Si", "Si", "Si", "Si", "Si", "Si", "Si", "Si", "Si", "Si", "Si", "Si", "Si", "Si", "Si", "Si", "Si", "Si", "Si", "Si", "Si", "Si", "Si", "Si", "Si", "Si", "Si", "Si", "Si", "Si", "Si", "Si", "Si", "Si", "Si", "Si", "Si", "Si", "Si", "Si", "Si", "Si", "Si", "Si", "Si", "Si", "Si", "Si", "Si", "Si", "Si", "Si", "Si", "Si", "Si", "Si", "Si", "Si", "Si", "Si", "Si", "Si", "Si", "Si", "Si", "Si", "Te", "Te", "Zr", "Zr", "Te", "Te", "Te", "Te", "Zr", "Zr", "Te", "Te", "Te", "Te", "Te", "Te", "Te", "Te", "Zr", "Zr", "Te", "Te", "Te", "Te", "Zr", "Zr", "Te", "Te", "Te", "Te", "Te", "Te"], "cartesian_positions_angstrom": [[0.017, 7.044, -16.328], [3.864, 7.044, -16.328], [5.788, 9.18, -15.847], [1.942, 9.181, -15.847], [5.787, 2.624, -14.031], [1.94, 2.624, -14.031], [0.018, 10.367, -13.92], [3.865, 10.367, -13.92], [7.71, 4.794, -14.484], [3.863, 4.794, -14.484], [5.786, 6.883, -13.579], [1.94, 6.883, -13.579], [1.934, 2.969, -11.485], [5.78, 2.969, -11.485], [0.015, 9.385, -11.526], [3.861, 9.385, -11.526], [0.01, 4.303, -11.618], [3.857, 4.303, -11.618], [1.938, 8.081, -11.349], [5.784, 8.081, -11.35], [5.779, 1.369, -9.734], [1.932, 1.369, -9.734], [0.009, 10.891, -9.697], [3.855, 10.891, -9.697], [1.934, 6.764, -9.456], [5.781, 6.764, -9.456], [3.857, 5.449, -9.571], [0.011, 5.449, -9.571], [5.777, 2.68, -7.741], [1.93, 2.68, -7.741], [0.006, 9.569, -7.71], [3.853, 9.569, -7.71], [5.776, 8.214, -7.634], [1.929, 8.214, -7.634], [3.854, 4.041, -7.699], [0.008, 4.041, -7.699], [5.774, 6.795, -5.757], [5.774, 1.365, -5.781], [1.928, 6.795, -5.758], [1.927, 1.366, -5.781], [0.003, 0.016, -5.767], [0.004, 5.426, -5.782], [3.85, 0.016, -5.767], [3.85, 5.426, -5.782], [0.0, 9.519, -3.846], [0.0, 4.08, -3.846], [3.846, 9.519, -3.846], [3.846, 4.08, -3.846], [1.923, 2.72, -3.846], [1.923, 8.159, -3.846], [5.77, 2.72, -3.846], [5.77, 8.159, -3.846], [1.923, 1.36, -1.923], [1.923, 6.8, -1.923], [5.77, 1.36, -1.923], [5.77, 6.8, -1.923], [3.846, 5.44, -1.923], [3.846, 0.0, -1.923], [0.0, 5.44, -1.923], [0.0, 0.0, -1.923], [3.846, 4.08, 0.0], [3.846, 9.519, 0.0], [0.0, 4.08, 0.0], [0.0, 9.519, 0.0], [5.77, 8.159, 0.0], [5.77, 2.72, 0.0], [1.923, 8.159, 0.0], [1.923, 2.72, 0.0], [5.77, 6.8, 1.923], [5.77, 1.36, 1.923], [1.923, 6.8, 1.923], [1.923, 1.36, 1.923], [0.0, 0.0, 1.923], [0.0, 5.44, 1.923], [3.846, 0.0, 1.923], [3.846, 5.44, 1.923], [0.0, 9.519, 3.846], [0.0, 4.08, 3.846], [3.846, 9.519, 3.846], [3.846, 4.08, 3.846], [1.923, 2.72, 3.846], [1.923, 8.159, 3.846], [5.77, 2.72, 3.846], [5.77, 8.159, 3.846], [1.919, 1.344, 5.767], [1.92, 6.813, 5.78], [5.765, 1.344, 5.767], [5.767, 6.813, 5.78], [3.842, 5.444, 5.757], [3.841, -0.005, 5.779], [-0.004, 5.444, 5.757], [-0.005, -0.005, 5.779], [-0.006, 4.024, 7.632], [5.761, 8.198, 7.698], [1.915, 8.198, 7.698], [3.84, 4.024, 7.632], [5.763, 2.671, 7.71], [1.916, 2.672, 7.71], [-0.008, 9.56, 7.739], [3.839, 9.56, 7.74], [5.759, 6.788, 9.569], [3.835, 5.474, 9.452], [-0.012, 5.473, 9.452], [1.912, 6.788, 9.569], [5.759, 1.353, 9.697], [1.913, 1.353, 9.697], [-0.01, -0.003, 9.728], [3.836, -0.003, 9.728], [3.834, 4.161, 11.349], [-0.013, 4.161, 11.35], [5.758, 7.935, 11.616], [1.911, 7.934, 11.616], [1.91, 2.857, 11.527], [5.756, 2.857, 11.527], [3.835, 9.269, 11.471], [-0.011, 9.269, 11.471], [3.839, 5.357, 13.58], [-0.008, 5.357, 13.581], [1.917, 7.443, 14.484], [5.763, 7.443, 14.484], [3.841, 9.606, 14.022], [-0.005, 9.606, 14.022], [1.915, 1.879, 13.92], [5.762, 1.879, 13.92], [3.838, 3.053, 15.852], [-0.008, 3.052, 15.852], [5.759, 5.188, 16.33], [1.913, 5.188, 16.33], [5.761, 1.269, 17.156], [1.914, 1.269, 17.156], [3.836, 8.072, 17.056], [-0.011, 8.072, 17.056], [3.832, 4.178, 18.867], [-0.014, 4.178, 18.867], [5.758, 6.515, 18.9], [1.911, 6.515, 18.9], [5.756, 1.114, 20.119], [1.91, 1.114, 20.119], [3.833, 8.198, 20.312], [-0.013, 8.198, 20.312], [3.833, 2.802, 21.533], [-0.014, 2.802, 21.533], [5.754, 5.138, 21.561], [1.907, 5.138, 21.561], [5.755, 1.244, 23.367], [1.908, 1.244, 23.367], [3.832, 8.045, 23.275], [-0.014, 8.045, 23.275]]}, "structure_relaxed_in_r2scan": {"lattice_angstrom": [[7.693, 0.0, 0.0], [0.0, 10.879, 0.0], [-3.873, -2.968, 40.436]], "species": ["Te", "Te", "Zr", "Zr", "Te", "Te", "Te", "Te", "Zr", "Zr", "Te", "Te", "Si", "Si", "Si", "Si", "Si", "Si", "Si", "Si", "Si", "Si", "Si", "Si", "Si", "Si", "Si", "Si", "Si", "Si", "Si", "Si", "Si", "Si", "Si", "Si", "Si", "Si", "Si", "Si", "Si", "Si", "Si", "Si", "Si", "Si", "Si", "Si", "Si", "Si", "Si", "Si", "Si", "Si", "Si", "Si", "Si", "Si", "Si", "Si", "Si", "Si", "Si", "Si", "Si", "Si", "Si", "Si", "Si", "Si", "Si", "Si", "Si", "Si", "Si", "Si", "Si", "Si", "Si", "Si", "Si", "Si", "Si", "Si", "Si", "Si", "Si", "Si", "Si", "Si", "Si", "Si", "Si", "Si", "Si", "Si", "Si", "Si", "Si", "Si", "Si", "Si", "Si", "Si", "Si", "Si", "Si", "Si", "Si", "Si", "Si", "Si", "Si", "Si", "Si", "Si", "Te", "Te", "Zr", "Zr", "Te", "Te", "Te", "Te", "Zr", "Zr", "Te", "Te", "Te", "Te", "Te", "Te", "Te", "Te", "Zr", "Zr", "Te", "Te", "Te", "Te", "Zr", "Zr", "Te", "Te", "Te", "Te", "Te", "Te"], "cartesian_positions_angstrom": [[0.014, 7.029, -16.312], [3.86, 7.029, -16.312], [5.784, 9.16, -15.834], [1.937, 9.16, -15.834], [5.782, 2.616, -14.037], [1.936, 2.616, -14.037], [0.013, 10.353, -13.886], [3.86, 10.353, -13.886], [7.706, 4.783, -14.481], [3.86, 4.783, -14.481], [5.782, 6.873, -13.561], [1.936, 6.873, -13.561], [1.932, 2.967, -11.466], [5.779, 2.967, -11.466], [0.011, 9.383, -11.503], [3.857, 9.383, -11.503], [0.009, 4.294, -11.652], [3.855, 4.294, -11.652], [1.934, 8.074, -11.332], [5.78, 8.074, -11.332], [5.778, 1.368, -9.726], [1.931, 1.367, -9.726], [0.008, 10.892, -9.686], [3.855, 10.892, -9.686], [1.932, 6.758, -9.443], [5.778, 6.758, -9.443], [3.855, 5.444, -9.608], [0.009, 5.444, -9.608], [5.775, 2.686, -7.742], [1.929, 2.686, -7.742], [0.006, 9.556, -7.711], [3.852, 9.556, -7.711], [5.775, 8.206, -7.632], [1.929, 8.206, -7.632], [3.852, 4.048, -7.722], [0.006, 4.047, -7.722], [5.773, 6.793, -5.755], [5.773, 1.368, -5.781], [1.927, 6.793, -5.755], [1.927, 1.368, -5.781], [0.003, 0.015, -5.772], [0.004, 5.421, -5.79], [3.85, 0.015, -5.772], [3.85, 5.422, -5.79], [0.0, 9.519, -3.846], [0.0, 4.08, -3.846], [3.846, 9.519, -3.846], [3.846, 4.08, -3.846], [1.923, 2.72, -3.846], [1.923, 8.159, -3.846], [5.77, 2.72, -3.846], [5.77, 8.159, -3.846], [1.923, 1.36, -1.923], [1.923, 6.8, -1.923], [5.77, 1.36, -1.923], [5.77, 6.8, -1.923], [3.846, 5.44, -1.923], [3.846, 0.0, -1.923], [0.0, 5.44, -1.923], [0.0, 0.0, -1.923], [3.846, 4.08, 0.0], [3.846, 9.519, 0.0], [0.0, 4.08, 0.0], [0.0, 9.519, 0.0], [5.77, 8.159, 0.0], [5.77, 2.72, 0.0], [1.923, 8.159, 0.0], [1.923, 2.72, 0.0], [5.77, 6.8, 1.923], [5.77, 1.36, 1.923], [1.923, 6.8, 1.923], [1.923, 1.36, 1.923], [0.0, 0.0, 1.923], [0.0, 5.44, 1.923], [3.846, 0.0, 1.923], [3.846, 5.44, 1.923], [0.0, 9.519, 3.846], [0.0, 4.08, 3.846], [3.846, 9.519, 3.846], [3.846, 4.08, 3.846], [1.923, 2.72, 3.846], [1.923, 8.159, 3.846], [5.77, 2.72, 3.846], [5.77, 8.159, 3.846], [1.92, 1.346, 5.773], [1.92, 6.818, 5.79], [5.766, 1.346, 5.773], [5.766, 6.818, 5.789], [3.843, 5.447, 5.755], [3.843, -0.006, 5.78], [-0.003, 5.447, 5.755], [-0.003, -0.006, 5.78], [-0.005, 4.034, 7.631], [5.764, 8.194, 7.72], [1.918, 8.194, 7.72], [3.841, 4.034, 7.631], [5.765, 2.684, 7.711], [1.918, 2.684, 7.711], [-0.005, 9.555, 7.74], [3.841, 9.555, 7.74], [5.763, 6.797, 9.606], [3.84, 5.483, 9.441], [-0.007, 5.483, 9.441], [1.917, 6.797, 9.606], [5.763, 1.351, 9.687], [1.917, 1.351, 9.687], [-0.006, -0.004, 9.722], [3.84, -0.004, 9.722], [3.839, 4.17, 11.332], [-0.008, 4.17, 11.332], [5.763, 7.95, 11.648], [1.916, 7.95, 11.648], [1.916, 2.862, 11.503], [5.762, 2.862, 11.503], [3.84, 9.276, 11.461], [-0.007, 9.276, 11.461], [3.837, 5.376, 13.559], [-0.009, 5.376, 13.559], [1.915, 7.467, 14.475], [5.761, 7.467, 14.475], [3.838, 9.634, 14.03], [-0.008, 9.634, 14.03], [1.914, 1.897, 13.888], [5.761, 1.897, 13.888], [3.837, 3.098, 15.832], [-0.009, 3.098, 15.832], [5.76, 5.228, 16.311], [1.914, 5.228, 16.311], [5.76, 1.279, 17.16], [1.914, 1.279, 17.16], [3.836, 8.11, 17.129], [-0.01, 8.11, 17.129], [3.836, 4.195, 18.857], [-0.011, 4.195, 18.857], [5.758, 6.5, 18.907], [1.912, 6.5, 18.907], [5.757, 1.09, 20.078], [1.91, 1.09, 20.078], [3.835, 8.207, 20.356], [-0.012, 8.207, 20.356], [3.834, 2.797, 21.526], [-0.013, 2.797, 21.526], [5.757, 5.101, 21.578], [1.91, 5.101, 21.578], [5.757, 1.183, 23.307], [1.91, 1.183, 23.307], [3.834, 8.014, 23.275], [-0.013, 8.014, 23.275]]}}], "notes_on_the_results": {"notes": ["the search could add or remove atoms at the chemical potentials given, as if from a reservoir, and the interface energy includes what that gained; had the two crystals been their only source, with pure elements left over, the same cells would give 0.77 J/m², or less if those elements reacted in turn"]}, "run_times": ["structure search with the learned potential PET-MAD, 2 runs (148 to 161 atoms): 428 to 703 s each on 16 vCPUs (AMD EPYC, Intel Xeon).", "r²SCAN relaxation in our DFT code (148 atoms): 185 s on 16 vCPUs (Intel Xeon).", "r²SCAN single point in our DFT code (148 atoms): 752 s on 16 vCPUs (AMD EPYC)."]}